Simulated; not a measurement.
{"material": "amorphous SiO₂/largely crystalline HfO₂ with an oxide layer of 75% P and 25% Nb", "family": "dipole layers between amorphous silica and largely crystalline hafnia", "design": {"dopant": "Nb", "codopant": "P", "share": 75}, "added_cations_1e14_per_cm2": {"Nb": 1.81, "P": 5.44}, "method": "Learned potentials made this structure. NEP89 quenched the two films, and PET-MAD relaxed them, and then, with every mass set to 25 u, melted the middle of the stack at 5000 K, held it at 3200 K for 4.5 ps, cooled it to 1400 K in 9 ps and then to 100 K, and relaxed it. r²SCAN at 500 eV (PAW, Γ point, dipole correction) then relaxed it for up to 12 steps, towards 0.12 eV/Å. Atoms tagged 0 stayed where the potentials put them, and those tagged 2 moved as one body. The undoped stacks' and crystalline oxides' values were calculated beforehand in the DFT code, with the same PAW files. A threshold shift is the vacuum step of a blank, which is the same stack with a layer of HfO₂, less this stack's. Each film's order is measured by the strongest Bragg peak of its outermost 12 cations, which is 1 in a perfect crystal. With only that many atoms, even a glass has a sizeable peak by chance. They are mostly atoms that are held during the melt, so either film can be less ordered nearer the layer. A cell counts only if a chain of bonds to oxygen joins the silica to the hafnia. By our own rule, a bond is within 1.25 times the sum of two covalent radii, or 3.1 Å for Ag, Cd, Hg, Tl, Pb, Bi and Po. This test wasn't applied to the blank's cells, or to those of the check against measurements. In trials with P alone, no chain of bonds joined the silica to the hafnia in 3 of 16 cells. The shift of such a cell is that of two separate faces with the oxide between them, and not of a bonded gate stack.", "check_against_measurements": "This method missed its check: for six elements, differences between mean shifts were 0.32 V off, where 0.25 was allowed and predicting no change gives 0.44. That supports a large change's direction, and not its size. The other quantities are unchecked. No measured shift was compared for Nb. No measured shift was compared for P.", "limits": "There is no silicon channel, gate metal or fixed charge, and the layer was put at the interface by hand. The potentials have no explicit long-range electrostatics. PET-MAD's energies favour large dipoles more than r²SCAN's do, so it probably exaggerates differences between layers. The slab's free faces can set its gap. The melt's height is fixed by an assumed volume for each oxide, which the added thickness mostly repeats.", "zero_of_the_shifts": "The blank only adds HfO₂ to HfO₂, which should shift nothing, yet its vacuum step lies 0.26 ± 0.05 V from that of the stack with no layer, for an unknown cause. So the zero of these shifts is unsure by about that much, and those from the blank were mostly more negative than the measured ones.", "threshold_shift_of_all_cells_V": {"mean": -0.595, "standard_error": 0.086, "cells": 114, "mean_from_the_stack_with_no_layer": -0.318}, "r2SCAN": {"vacuum_step_hafnia_less_silica_eV": -3.037, "slab_gap_eV": 2.971, "highest_filled_state_shares": {"Si": 0.04, "O": 0.96, "Hf": 0.0, "P": 0.0, "Nb": 0.0}, "lowest_empty_state_shares": {"Si": 0.0, "O": 0.29, "Hf": 0.05, "P": 0.02, "Nb": 0.64}, "threshold_shift_V": 1.12, "largest_force_left_eV_per_angstrom": 1.124, "dopants": {"Nb": {"effective_coordination_number": 3.89, "oxygen_bond_angstrom": 1.88, "share_of_its_oxygens_on_Si": 0.2, "share_of_its_oxygens_on_Hf": 0.3}, "P": {"effective_coordination_number": 3.83, "oxygen_bond_angstrom": 1.536, "share_of_its_oxygens_on_Si": 0.1, "share_of_its_oxygens_on_Hf": 0.38}}, "strongest_Bragg_peak_of_the_outermost": {"Hf": 1.0, "Si": 0.51}, "fewest_bonds_to_cut_to_part_the_films": 4, "Si_O_Si_bridges": 46, "oxygens_on_one_Si": 4, "O_O_bonds": 0}, "structure_from_the_learned_potentials": {"cell_angstrom": [10.5, 10.5, 30.0], "elements": "Si Si O O Si O Si O O O O O Si O O O Si O O O O Si O O Si O O O O O Si O O O O O O Si O O Si O O O Si O O O O O O Si O Si O O O Si O Si Si O Si Si Si Si Si O Si O Si O O O O Hf O Hf O O Hf O O Hf Hf Hf O Hf Hf O Hf O O O O O O O O Hf Hf O O O Hf Hf O Hf O O O O O Hf O O Hf Hf O O O Hf O O O O O Hf O O O Hf Hf O O O O Hf Hf Hf O O O O P O Nb O O P O O P O O O O P O Nb P O O P O O O O O O O O", "tags": "1110110010101001010011110011100110001110111001110010000001111010000001102221222211111211211112222121222122122211211222111121112111222122112121211111111111111111111111111111", "positions_angstrom": [[8.709, 8.65, 11.244], [9.894, 3.808, 11.454], [9.302, 7.738, 9.988], [8.092, 8.083, 7.669], [0.147, 2.513, 8.973], [8.049, 7.798, 12.478], [3.524, 4.917, 7.695], [3.116, 3.634, 6.75], [2.792, 0.314, 10.581], [4.098, 6.416, 5.203], [4.418, 3.072, 11.305], [0.769, 2.7, 5.774], [2.619, 0.274, 12.201], [2.774, 8.664, 6.173], [2.64, 6.227, 7.336], [7.401, 1.426, 9.779], [5.498, 5.743, 5.835], [0.177, 3.713, 10.033], [1.29, 6.825, 5.247], [4.812, 10.078, 5.767], [3.574, 8.324, 10.359], [4.82, 3.508, 9.81], [0.422, 4.636, 12.38], [5.263, 10.314, 10.098], [6.309, 0.128, 5.961], [5.06, 5.32, 7.342], [5.18, 7.831, 12.434], [2.782, 6.644, 12.43], [3.614, 4.446, 9.238], [6.863, 2.955, 7.404], [2.055, 2.389, 6.73], [5.058, 2.184, 8.904], [2.918, 9.258, 12.701], [10.346, 6.828, 7.588], [1.585, 2.335, 8.288], [8.13, 5.674, 8.682], [1.137, 0.861, 12.372], [6.607, 0.35, 10.75], [6.215, 1.17, 12.101], [6.619, 6.899, 5.779], [10.295, 0.88, 11.45], [10.38, 1.136, 9.817], [6.732, 6.532, 10.864], [3.594, 10.123, 8.202], [2.75, 7.057, 5.942], [8.514, 4.608, 11.162], [6.267, 4.209, 9.839], [7.456, 9.522, 10.747], [6.418, 1.572, 5.202], [9.166, 7.465, 5.347], [9.719, 9.87, 11.681], [3.431, 10.082, 6.596], [10.021, 4.987, 5.837], [7.791, 7.989, 6.062], [2.642, 0.963, 6.232], [6.151, 4.342, 5.228], [6.517, 0.387, 7.546], [3.628, 7.968, 11.98], [0.124, 7.296, 13.13], [3.784, 9.839, 9.764], [4.938, 2.113, 12.49], [9.66, 3.036, 7.757], [7.426, 5.274, 10.144], [9.029, 7.041, 8.508], [10.364, 6.546, 5.977], [6.956, 3.012, 5.771], [6.589, 1.735, 8.432], [8.534, 3.008, 5.375], [9.867, 3.431, 6.182], [9.56, 2.271, 11.964], [6.588, 6.996, 12.486], [7.341, 9.453, 5.508], [6.003, 7.398, 24.792], [8.395, 9.147, 22.785], [3.195, 0.397, 24.74], [3.314, 5.801, 20.656], [5.674, 2.148, 22.981], [9.812, 0.394, 23.27], [6.002, 0.398, 24.792], [3.146, 9.148, 22.783], [5.428, 3.878, 18.949], [9.259, 2.304, 19.196], [1.224, 2.462, 20.323], [3.121, 1.982, 20.566], [8.261, 5.735, 20.728], [7.147, 9.147, 24.37], [5.952, 2.173, 19.858], [7.946, 2.223, 20.706], [4.561, 7.397, 23.265], [5.427, 3.108, 13.683], [3.258, 9.122, 20.703], [6.305, 0.938, 17.535], [4.634, 8.933, 19.193], [5.674, 5.647, 22.98], [3.145, 2.148, 22.783], [0.753, 0.394, 24.796], [3.145, 5.65, 22.783], [1.546, 1.52, 17.888], [8.443, 3.898, 24.744], [0.446, 7.188, 19.431], [1.898, 5.644, 24.37], [6.002, 3.898, 24.794], [0.423, 9.146, 22.982], [9.581, 0.464, 21.067], [7.148, 5.646, 24.37], [1.898, 2.145, 24.37], [7.154, 0.258, 20.757], [7.147, 2.146, 24.371], [0.753, 3.895, 24.798], [3.194, 3.897, 24.738], [4.403, 7.388, 21.242], [4.379, 0.377, 21.149], [8.395, 2.148, 22.786], [5.935, 7.539, 18.481], [1.988, 7.584, 20.594], [3.195, 7.398, 24.741], [9.811, 7.395, 23.271], [4.562, 3.898, 23.266], [4.786, 5.107, 15.111], [7.015, 4.271, 20.199], [4.11, 3.897, 21.008], [0.143, 3.885, 19.405], [0.423, 5.645, 22.984], [10.122, 9.072, 19.351], [1.522, 5.27, 19.939], [7.977, 2.052, 15.909], [0.422, 2.146, 22.985], [5.716, 0.195, 19.295], [1.894, 0.043, 20.351], [9.584, 7.388, 21.172], [0.755, 7.395, 24.795], [1.9, 9.144, 24.369], [9.811, 3.895, 23.271], [9.43, 0.312, 17.662], [8.444, 7.398, 24.745], [8.444, 0.396, 24.743], [7.183, 7.359, 20.148], [8.435, 9.143, 20.521], [4.562, 0.399, 23.267], [0.226, 0.648, 19.312], [5.673, 9.148, 22.98], [7.261, 9.364, 18.606], [8.395, 5.649, 22.785], [3.758, 0.872, 18.716], [7.607, 3.503, 16.182], [9.434, 3.93, 21.171], [7.844, 0.204, 16.859], [8.867, 4.302, 16.638], [3.693, 1.225, 12.961], [0.949, 7.491, 16.327], [7.586, 9.166, 15.771], [0.272, 4.619, 14.913], [5.749, 4.552, 14.171], [1.573, 7.344, 17.758], [6.655, 7.258, 14.483], [9.54, 5.681, 19.19], [3.407, 3.149, 18.655], [3.041, 1.856, 17.686], [3.589, 1.984, 16.346], [1.217, 6.048, 13.426], [10.33, 4.868, 16.306], [10.162, 6.411, 16.542], [1.811, 6.767, 15.289], [6.69, 7.833, 15.848], [7.275, 6.929, 16.989], [6.241, 5.369, 12.959], [5.381, 8.252, 16.572], [7.199, 4.224, 14.888], [6.578, 3.717, 17.288], [4.792, 5.838, 19.058], [0.406, 8.818, 16.063], [0.631, 4.225, 17.423]]}, "structure_after_r2SCAN": {"cell_angstrom": [10.5, 10.5, 30.0], "elements": "Si Si O O Si O Si O O O O O Si O O O Si O O O O Si O O Si O O O O O Si O O O O O O Si O O Si O O O Si O O O O O O Si O Si O O O Si O Si Si O Si Si Si Si Si O Si O Si O O O O Hf O Hf O O Hf O O Hf Hf Hf O Hf Hf O Hf O O O O O O O O Hf Hf O O O Hf Hf O Hf O O O O O Hf O O Hf Hf O O O Hf O O O O O Hf O O O Hf Hf O O O O Hf Hf Hf O O O O P O Nb O O P O O P O O O O P O Nb P O O P O O O O O O O O", "tags": "1110110010101001010011110011100110001110111001110010000001111010000001102221222211111211211112222121222122122211211222111121112111222122112121211111111111111111111111111111", "positions_angstrom": [[8.867, 8.638, 11.31], [9.876, 3.817, 11.415], [9.315, 7.754, 9.976], [8.092, 8.083, 7.669], [0.151, 2.519, 8.96], [8.122, 7.738, 12.481], [3.524, 4.917, 7.695], [3.116, 3.634, 6.75], [3.069, 0.445, 10.618], [4.098, 6.416, 5.203], [4.431, 3.134, 11.335], [0.769, 2.7, 5.774], [2.765, 0.355, 12.205], [2.774, 8.664, 6.173], [2.64, 6.227, 7.336], [7.454, 1.431, 9.753], [5.498, 5.743, 5.835], [0.192, 3.72, 10.025], [1.29, 6.825, 5.247], [4.812, 10.078, 5.767], [3.635, 8.397, 10.313], [4.801, 3.496, 9.806], [0.32, 4.779, 12.325], [5.457, 10.204, 10.0], [6.309, 0.128, 5.961], [5.06, 5.32, 7.342], [5.255, 7.849, 12.41], [2.887, 6.694, 12.26], [3.599, 4.436, 9.24], [6.863, 2.955, 7.404], [2.055, 2.389, 6.73], [5.058, 2.145, 8.946], [3.045, 9.32, 12.682], [10.346, 6.828, 7.588], [1.585, 2.335, 8.288], [8.13, 5.674, 8.682], [1.268, 0.915, 12.331], [6.704, 0.349, 10.746], [6.214, 1.203, 12.048], [6.619, 6.899, 5.779], [10.389, 0.905, 11.455], [10.407, 1.15, 9.827], [6.733, 6.494, 10.849], [3.594, 10.123, 8.202], [2.75, 7.057, 5.942], [8.459, 4.533, 11.128], [6.243, 4.198, 9.796], [7.604, 9.584, 10.939], [6.418, 1.572, 5.202], [9.166, 7.465, 5.347], [9.862, 9.894, 11.724], [3.431, 10.082, 6.596], [10.021, 4.987, 5.837], [7.791, 7.989, 6.062], [2.642, 0.963, 6.232], [6.151, 4.342, 5.228], [6.517, 0.387, 7.546], [3.738, 8.053, 11.906], [0.154, 7.481, 12.41], [3.923, 9.9, 9.734], [5.001, 2.181, 12.498], [9.66, 3.036, 7.757], [7.409, 5.244, 10.099], [9.029, 7.041, 8.508], [10.364, 6.546, 5.977], [6.956, 3.012, 5.771], [6.589, 1.735, 8.432], [8.534, 3.008, 5.375], [9.867, 3.431, 6.182], [9.649, 2.289, 12.002], [6.65, 7.006, 12.43], [7.341, 9.453, 5.508], [6.83, 7.769, 24.624], [9.222, 9.518, 22.617], [4.022, 0.768, 24.572], [4.176, 6.137, 20.448], [6.5, 2.519, 22.813], [10.639, 0.765, 23.102], [6.829, 0.769, 24.625], [3.972, 9.52, 22.615], [6.35, 4.184, 18.534], [10.124, 2.694, 19.019], [2.097, 2.879, 20.114], [3.999, 2.369, 20.388], [9.081, 6.087, 20.555], [7.973, 9.518, 24.202], [6.843, 2.541, 19.549], [8.815, 2.578, 20.495], [5.388, 7.769, 23.098], [5.557, 3.187, 13.665], [4.131, 9.541, 20.538], [7.288, 0.991, 17.233], [5.575, 9.333, 19.159], [6.5, 6.018, 22.812], [3.972, 2.52, 22.615], [1.58, 0.765, 24.628], [3.972, 6.022, 22.616], [2.444, 1.829, 17.721], [9.27, 4.27, 24.576], [1.262, 7.576, 19.239], [2.725, 6.016, 24.203], [6.829, 4.27, 24.626], [1.25, 9.517, 22.815], [10.413, 0.891, 20.92], [7.974, 6.018, 24.203], [2.725, 2.516, 24.202], [8.028, 0.63, 20.523], [7.974, 2.518, 24.203], [1.58, 4.267, 24.63], [4.02, 4.268, 24.571], [5.226, 7.727, 21.084], [5.254, 0.79, 21.002], [9.221, 2.52, 22.618], [6.717, 7.811, 18.495], [2.999, 7.992, 20.033], [4.021, 7.769, 24.574], [10.637, 7.766, 23.103], [5.388, 4.27, 23.098], [5.575, 4.946, 15.495], [7.874, 4.676, 19.84], [4.92, 4.24, 20.885], [0.96, 4.287, 19.238], [1.249, 6.017, 22.816], [11.024, 9.474, 19.301], [2.344, 5.681, 19.745], [8.841, 1.935, 15.516], [1.249, 2.517, 22.818], [6.64, 0.547, 19.016], [2.761, 0.456, 20.235], [10.478, 7.722, 20.998], [1.581, 7.766, 24.627], [2.726, 9.515, 24.202], [10.637, 4.266, 23.104], [10.261, 0.654, 17.598], [9.27, 7.769, 24.577], [9.271, 0.767, 24.575], [8.006, 7.73, 20.171], [9.29, 9.501, 20.356], [5.389, 0.77, 23.1], [1.095, 1.044, 19.162], [6.5, 9.519, 22.812], [8.219, 9.549, 18.469], [9.221, 6.021, 22.618], [4.651, 1.179, 18.558], [8.389, 3.352, 15.783], [10.26, 4.3, 21.006], [8.832, 0.159, 16.621], [9.67, 4.204, 16.028], [3.77, 1.309, 13.058], [0.824, 7.857, 16.013], [7.957, 9.271, 15.616], [1.26, 4.925, 14.742], [6.169, 4.481, 14.241], [1.695, 7.802, 17.298], [6.661, 7.4, 14.526], [10.346, 6.067, 19.012], [4.327, 3.46, 18.42], [3.942, 2.131, 17.498], [4.493, 2.18, 16.16], [1.214, 6.304, 13.049], [10.982, 5.045, 16.02], [10.412, 6.494, 16.229], [1.624, 7.586, 14.757], [7.018, 8.031, 15.811], [7.727, 7.088, 16.893], [6.404, 5.43, 13.062], [5.873, 8.54, 16.738], [7.727, 3.956, 14.521], [7.532, 3.615, 17.012], [5.602, 6.09, 18.907], [-0.087, 9.053, 16.027], [1.256, 4.565, 17.228]]}, "notes_on_the_results": {"note": "This is one small cell. Its step scatters from cell to cell by 0.6 to 1.2 V, depending on the layer, so only the mean of many is a prediction. A state's shares are as the DFT code divides it among the atoms, and another division would give other shares. In 30 of the 114 cells in the mean, cutting 3 bonds or fewer would part the two films. The other 84 have a mean shift of −0.62 ± 0.10 V."}, "run_times": ["melt and quench of 2 cells with the learned potential PET-MAD, 64 runs (172 atoms): 2,128 to 6,033 s each on 4 vCPUs (AMD EPYC, Intel Xeon).", "r²SCAN relaxation, 127 runs (172 atoms): 105 to 955 s each on 16 vCPUs (AMD EPYC, Intel Xeon).", "HSE06 single point, 3 runs (172 atoms): 422 to 523 s each on 16 vCPUs (AMD EPYC, Intel Xeon)."]}